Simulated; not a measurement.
{"formula": "LiH2C5O4", "space_group": "P-1", "property": "band gap under pressure", "method": {"name": "r²SCAN, from cells of slightly less and more volume with the shape and atoms relaxed, at 0 K", "program": "dft", "known_error": "In our tests of r²SCAN on nine mostly stiff crystals without moments, the gap's dE/d ln V was on average 1.0 eV from the measured one and its dE/dP 7 meV per GPa, though a soft crystal's error per GPa can be many times that."}, "notes": ["The remaining notes are on the crystal's structure and ground state.", "The gap in r²SCAN is typically 20 to 30% too narrow, by our tests."], "values": {"gap_slope_with_pressure_meV_per_GPa": -168, "gap_slope_with_log_volume_eV": 1.98, "least_direct_gap_slope_with_log_volume_eV": 1.52, "hydrostatic_bulk_modulus_GPa": 11.8}, "structure": {"cell": {"a": 5.067, "b": 7.146, "c": 7.271, "alpha": 83.01, "beta": 75.9, "gamma": 81.79}, "sites": [["Li", "2i", 0.2494, 0.0308, 0.387], ["H", "2i", 0.1775, 0.1654, 0.0439], ["H", "2i", 0.3523, 0.4382, 0.3339], ["C", "2i", 0.0985, 0.3135, 0.0262], ["C", "2i", 0.1472, 0.6208, 0.8538], ["C", "2i", 0.2501, 0.4278, 0.8815], ["C", "2i", 0.2762, 0.7684, 0.7056], ["C", "2i", 0.4934, 0.6768, 0.2317], ["O", "2i", 0.1217, 0.8976, 0.6405], ["O", "2i", 0.2997, 0.5827, 0.3378], ["O", "2i", 0.4643, 0.2412, 0.3427], ["O", "2i", 0.467, 0.8507, 0.2205]], "relaxed_in": "r²SCAN", "starting_structure": "a measured one from the Crystallography Open Database"}, "ground_state": {"method": "r²SCAN", "program": "dft", "energy_above_hull_meV_per_atom": 135, "band_gap_eV": 3.33, "magnetic_order": "none"}, "notes_on_the_results": {"notes": ["With 2% less and more volume (steps of 0.02 in ln V), and the shape and atoms relaxed, the pressure changes by +0.25 and −0.22 GPa, which is a bulk modulus of 11.8 GPa. Each 1% of volume changes a by 0.21%, b by 0.07% and c by 0.97%, and the angles too.", "The r²SCAN gap changes by −41 meV when squeezed and by +38 meV when stretched, so dE/d ln V is 1.98 eV and dE/dP is −167.7 meV per GPa.", "The least direct gap changes by −32 meV when squeezed and by +29 meV when stretched, so its dE/d ln V is 1.52 eV and its dE/dP is −128.9 meV per GPa."]}, "run_times": {"this_property": ["r²SCAN relaxation in a fixed cell, 11 runs (24 atoms, 168 k-points): from 17 s (3 steps) to 36 s (7 steps) on 16 vCPUs (AMD EPYC), summing to 4.8 min.", "r²SCAN single point with band energies, 3 runs (24 atoms, 40 k-points): from 8 s (bands at 61 k-points) to 8 s (bands at 63 k-points) on 16 vCPUs (AMD EPYC), summing to 24 s.", "Together these used 83 vCPU-minutes."]}}